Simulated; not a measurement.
{"formula": "ZrSnO4", "space_group": "C2/c", "property": "band gap", "method": {"name": "HSE06, without phonons or spin–orbit coupling, but for the values that name the coupling", "program": "dft"}, "notes": ["HSE06's band edges were sought on its k-mesh, at points where the ground state's bands lie at or near their edges, and where its own levels pointed to a narrower gap. So a place that symmetry doesn't fix is usually taken from those bands, and is only rough.", "The change that spin–orbit coupling makes to the gap is from HSE06 made self-consistent with it.", "Coordinates of k are in the reciprocal axes of the conventional cell."], "caution": "The crystal's structure or ground state is in some doubt; see the notes after the results.", "values": {"band_gap_eV": 5.08, "gap_type": "indirect", "valence_top_at": "near k = (0, 1, 0.07)", "conduction_bottom_at": "Γ", "least_direct_gap_eV": 5.22, "least_direct_gap_at": "Γ", "band_gap_with_spin_orbit_eV": 5.08, "least_direct_gap_with_spin_orbit_eV": 5.21}, "structure": {"cell": {"a": 6.844, "b": 10.61, "c": 5.061, "beta": 131.5}, "sites": [["Zr", "4e", 0, 0.1366, 0.25], ["Sn", "4e", 0, 0.5978, 0.25], ["O", "8f", 0.1783, 0.2851, 0.6601], ["O", "8f", 0.2432, 0.031, 0.7441]], "relaxed_in": "r²SCAN", "starting_structure": "a calculated one from the Alexandria database"}, "ground_state": {"method": "r²SCAN", "program": "dft", "energy_above_hull_meV_per_atom": 67, "band_gap_eV": 4.04, "band_gap_with_spin_orbit_eV": 4.04, "magnetic_order": "none"}, "notes_on_the_results": {"notes": ["The remaining notes are on the crystal's structure and ground state.", "Another structure of this formula, one from Alexandria in space group Cmmm, lies 26 meV per atom below the crystal."], "on_the_method": {"known_error": "In our tests on crystals other than halides to which it gave 4 to 6 eV, HSE06 missed 14 measured band gaps by 0.4 eV on average, nearly always too narrow, and 28 edges of absorption by as much, either way."}}, "run_times": {"this_property": ["HSE06 single point with band energies, 2 runs (12 atoms): 12 s (36 k-points, bands at 1 k-point) and 17 s (45 k-points, bands at 8 k-points) on 16 vCPUs (AMD EPYC).", "HSE06+SOC single point with band energies (12 atoms, 36 k-points, bands at 1 k-point): 82 s on 16 vCPUs (AMD EPYC).", "Together these used 30 vCPU-minutes."]}}